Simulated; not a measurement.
{"material": "amorphous ZrSiO₄", "defect": "B in place of Si", "method": "These results are calculated by density functional theory, in the hybrid HSE06 unless a key names another functional. The film is modelled by 6 periodic cells, with no surface, which were chosen from 8 for a low energy, a wide gap and few dangling bonds. First the learned potential PET-MAD-S 1.6 quenched them from the melt at about 70 K/ps, with springs to keep hot anions from pairing. r²SCAN then aged each by keeping whichever of over 100 local disturbances lowered it, and r²SCAN+rVV10 relaxed it to zero stress. Plain r²SCAN then relaxed its atoms once more. Each site is a random Si atom of a cell. The film only relaxes about the defect, and isn't melted or annealed with it, so an impurity that was there during growth may be bonded otherwise. Our plane-wave PAW DFT code relaxed each charge at fixed volume and spin, first in r²SCAN (500 eV) from distorted starts and from the neighbouring charges' structures, and then in HSE06 (450 eV) from the best of those, at Γ. Spin–orbit coupling and zero-point motion are left out. Charged cells have Kumagai and Oba's correction, and vertical levels that of Gake et al., both in our own code, with the film's dielectric constants from perturbation theory in r²SCAN, at Γ in one to three of its cells.", "known_error": "In our tests, mostly on vacancies, H and main-group guests in oxides and nitrides, a site's thermodynamic level in HSE06 moved by 0.05 eV in VASP at the same structures (root mean square), by 0.2 in a cell four times as large, and by 0.2 with 60% more starts, which moved a mean of six sites by 0.1. Most hardly moved, and a few by 1 eV or more. Those starts moved HSE06's vertical levels by 0.4 eV, and formation energies in both HSE06 and r²SCAN by 0.2, apart from two sites in Si₃N₄. Where we compared them, HSE06's gaps of such cells lay from about 1.5 eV under measured ones (SiO₂ and AlN) to about 1 over (Nb₂O₅), so whether a level near an edge is in a real film's gap isn't settled.", "check_against_measurements": "In HSE06, eleven vertical levels in amorphous oxides were 0.9 eV from measured absorption, photoemission and detrapping energies (root mean square), which misses our bar of 0.6, though an absorption also has the attraction that these leave out. The error in a change was 1.2 eV, against 2.1 for predicting none. HSE06's thermodynamic levels in two silicate glasses failed against redox potentials in melts: under 80% of pairs were in order, and changes were worse than predicting none. A melt compensates each charge and these cells don't, and the errors follow the defect's charge, by about 1 eV for each unit.", "definitions": "A level is the Fermi level at which two relaxed charges are equal in energy, whatever barrier lies between them. A vertical level keeps the atoms of its first charge, and has no attraction between electron and hole. Each method's edges are its own highest filled and lowest empty levels of the same cell with nothing added. They can be tail states, and they and the film's own traps can lie on the miscoordinated atoms that a fast quench leaves. U is the level at which a charge gains an electron less that at which it loses one. It is given only at sites where every carrier is on or beside the defect, and the spin on the B changes in both steps with no bond between anions made or broken, so its mean needn't be the difference of the mean levels. A carrier counts as spread if under about half of it lies in a sphere of 15 atoms' volume. So small a cell can't hold a shallow, hydrogen-like state. A state with no unpaired electron is spin-restricted. Each method has its own state of each charge, which is the lowest that it found, except that one with a spread carrier has to be 0.7 eV lower to count, and one with a carrier trapped elsewhere 0.5 eV. Charges that weren't tried can be lower, as the film itself can trap further carriers. A bond is any contact within 0.45 Å of the covalent radii's sum that no third atom bridges at over 80°. Formation energies have the Fermi level at the method's own valence edge, and exchange atoms with α-rhombohedral B and Si. They leave out what the glass itself gained, where undoing the defect shows a gain. If the B held all the change, its formal valence would be the charge plus 4. An atom's spin or share is that in its Voronoi cell.", "charges_tried": ["0", "−1"], "site": "5 of 6", "place_angstrom": [11.67, -0.24, 4.31], "bonds_of_the_Si_that_was_there_in_r2scan": "O at 1.61, O at 1.61, O at 1.61, O at 1.68 Å", "the_host_cells_atoms_by_number_of_bonds_in_r2scan": {"O": {"2": 34, "3": 36, "4": 2}, "Si": {"4": 16, "5": 2}, "Zr": {"5": 5, "6": 8, "7": 3, "8": 2}}, "structure_before_relaxing_made_from_the_r2scan_host": {"lattice_angstrom": [[11.803, -0.205, 0.02], [-0.202, 11.29, 0.054], [0.018, 0.055, 11.088]], "positions_angstrom": {"O1": [4.84, 5.66, 4.87], "O2": [3.04, 10.7, 7.77], "O3": [6.92, 8.67, 2.44], "O4": [7.75, 3.06, 1.81], "O5": [8.9, 2.7, 4.24], "O6": [6.62, 10.91, 5.34], "O7": [11.42, 4.5, 10.16], "O8": [1.6, 6.0, 0.35], "O9": [10.36, 0.57, 4.8], "O10": [9.71, 6.46, 0.41], "O11": [6.8, 9.79, 11.01], "O12": [1.65, 3.48, 7.23], "O13": [2.8, 0.0, 2.19], "O14": [5.56, 0.78, 7.35], "O15": [2.53, 6.04, 6.78], "O16": [4.6, 2.65, 2.06], "O17": [0.1, 8.46, 0.09], "O18": [9.66, 9.51, 0.78], "O19": [3.45, 1.85, 8.62], "O20": [-0.08, 5.3, 6.83], "O21": [6.94, 4.26, 6.98], "O22": [9.38, 7.53, 2.69], "O23": [0.31, 4.27, 1.89], "O24": [11.56, 6.36, 2.24], "O25": [3.39, 4.48, 8.83], "O26": [10.3, 9.24, 7.21], "O27": [2.0, 6.81, 2.85], "O28": [7.68, 6.57, 7.93], "O29": [9.44, 4.84, 2.73], "O30": [5.14, 10.77, 2.9], "O31": [6.4, 9.01, 8.49], "O32": [1.45, 2.07, 1.13], "O33": [4.17, 3.37, 6.58], "O34": [1.29, 8.64, 7.42], "O35": [7.67, 7.07, 4.68], "O36": [1.55, 6.72, 8.95], "O37": [10.91, 10.2, 9.64], "O38": [3.96, 11.21, 5.28], "O39": [0.97, 7.35, 5.25], "O40": [2.26, 9.11, 3.93], "O41": [5.67, 1.91, 4.82], "O42": [4.54, 7.78, 3.48], "O43": [0.74, 11.01, 5.52], "O44": [7.66, 1.37, 10.82], "O45": [4.85, 11.05, 9.63], "O46": [0.52, 0.98, 3.12], "O47": [11.47, 2.11, 9.38], "O48": [3.8, 9.2, 0.56], "O49": [2.64, 4.49, 2.29], "O50": [7.05, 4.51, 3.92], "O51": [8.62, 11.03, 8.54], "O52": [10.36, 7.45, 4.99], "O53": [7.32, 6.33, 1.58], "O54": [0.27, 10.95, 0.82], "O55": [6.78, 4.69, 9.61], "O56": [3.39, 8.17, 6.28], "O57": [9.96, 2.01, 0.9], "O58": [9.12, 4.36, 8.5], "O59": [11.32, 9.68, 3.53], "O60": [10.05, 2.44, 6.69], "O61": [8.86, 8.61, 9.33], "O62": [8.16, 0.5, 2.21], "O63": [6.96, 7.34, 10.33], "O64": [5.2, 5.21, 2.16], "O65": [3.73, 7.69, 8.8], "O66": [4.67, 6.9, 11.0], "O67": [8.72, 9.48, 4.32], "O68": [11.48, 2.94, 4.62], "O69": [10.67, 6.86, 8.58], "O70": [4.23, 4.42, 11.19], "O71": [2.75, 2.14, 4.15], "O72": [1.81, 4.79, 4.79], "Si73": [9.73, 9.84, 8.59], "Si74": [7.65, 4.94, 8.26], "Si75": [3.2, 3.25, 7.83], "Si76": [4.25, 0.46, 8.34], "Si77": [2.5, 7.51, 7.68], "Si78": [9.95, 6.15, 1.97], "Si79": [5.6, 0.52, 5.74], "Si80": [1.34, 0.57, 1.73], "Si81": [8.29, 3.77, 3.19], "Si82": [4.1, 4.13, 1.69], "Si83": [11.12, 9.65, 0.08], "Si84": [10.16, 2.16, 5.12], "Si85": [7.5, 7.87, 8.85], "Si86": [8.97, 7.92, 4.28], "Si87": [8.39, 1.69, 1.14], "Si88": [1.3, 5.62, 1.9], "Si89": [1.41, 4.88, 6.36], "Zr90": [2.38, 10.02, 6.02], "Zr91": [6.99, 11.2, 9.65], "Zr92": [3.08, 6.81, 4.72], "Zr93": [0.36, 8.09, 3.58], "Zr94": [11.3, 7.53, 6.87], "Zr95": [6.24, 6.6, 3.38], "Zr96": [5.0, 8.76, 10.14], "Zr97": [8.11, 8.26, 0.83], "Zr98": [10.86, 3.55, 8.13], "Zr99": [7.22, 10.44, 3.47], "Zr100": [1.23, 3.14, 3.44], "Zr101": [3.76, 9.4, 2.48], "Zr102": [5.73, 3.96, 5.52], "Zr103": [11.62, 2.78, 11.2], "Zr104": [4.21, 1.22, 3.32], "Zr105": [3.13, 5.95, 10.06], "Zr106": [11.59, 6.54, 10.23], "Zr107": [6.14, 5.48, 0.19], "B108": [11.67, -0.24, 4.31]}}, "gap_in_hse06_ev": 5.63, "gap_in_r2scan_ev": 4.43, "levels": [{"charges": "0/−1", "above_valence_edge_in_hse06_ev": 1.16, "below_conduction_edge_in_hse06_ev": 4.47, "above_valence_edge_in_r2scan_ev": 0.39, "notes_on_hse06": ["Here the spin changes on the atoms beside the B, and hardly on the B itself."]}], "vertical_levels": [{"from_charge": "0", "to_charge": "−1", "above_valence_edge_in_hse06_ev": 3.36, "below_conduction_edge_in_hse06_ev": 2.27}], "states_in_hse06": [{"charge": "0", "unpaired_electrons": 1, "carriers": "on or beside the defect", "lowest_of_the_charges_tried_at_fermi_levels": "below 1.16 eV", "formation_energy_in_r2scan_ev": 3.96, "bonds_of_the_added_B": "O at 1.41, O at 1.46, O at 1.48, O at 1.50 Å", "atoms_with_most_spin": [{"atom": "O43", "spin": 0.5, "from_the_added_atom_angstrom": 1.5, "bonds": "B at 1.48, Zr at 2.05 Å"}, {"atom": "O59", "spin": 0.5, "from_the_added_atom_angstrom": 1.5, "bonds": "B at 1.46, Zr at 2.05 Å"}], "other_minima": [{"uncorrected_energy_over_this_in_hse06_ev": -0.44, "unpaired_electrons": 1, "carriers": "some trapped elsewhere in the film"}, {"uncorrected_energy_over_this_in_hse06_ev": 0.13, "unpaired_electrons": 1}, {"uncorrected_energy_over_this_in_hse06_ev": 0.27, "unpaired_electrons": 1, "carriers": "some trapped elsewhere in the film"}], "unpaired_electrons_tried_in_either_method": [1], "starts": {"HSE06": 4, "r²SCAN": 12}, "largest_force_ev_per_angstrom": 0.031, "relaxed_positions_of_atoms_that_moved_over_0.15_angstrom": {"O9": [10.56, 0.54, 4.77], "O43": [0.71, 10.96, 5.32], "O54": [0.26, 10.85, 0.94], "O59": [11.45, 9.83, 3.81], "B108": [11.72, -0.1, 4.28]}}, {"charge": "−1", "unpaired_electrons": 0, "lowest_of_the_charges_tried_at_fermi_levels": "above 1.16 eV", "formation_energy_in_r2scan_ev": 4.36, "correction_included_in_hse06_ev": 0.19, "bonds_of_the_added_B": "O at 1.36, O at 1.36, O at 1.41 Å", "unpaired_electrons_tried_in_either_method": [0], "starts": {"HSE06": 1, "r²SCAN": 9}, "largest_force_ev_per_angstrom": 0.028, "relaxed_positions_of_atoms_that_moved_over_0.15_angstrom": {"O2": [2.92, 10.72, 7.66], "O9": [10.66, 0.65, 5.2], "O17": [0.04, 8.56, -0.15], "O25": [3.18, 4.38, 8.97], "O31": [6.31, 8.86, 8.46], "O32": [1.21, 1.88, 1.5], "O33": [4.21, 3.47, 6.71], "O35": [7.75, 7.23, 4.64], "O37": [10.76, 10.3, 9.51], "O39": [1.06, 7.55, 5.31], "O40": [2.49, 8.99, 4.0], "O43": [0.5, 10.58, 5.27], "O46": [0.38, 0.84, 3.41], "O51": [8.43, 10.96, 8.46], "O52": [10.47, 7.65, 4.84], "O54": [0.1, 11.22, 0.56], "O59": [12.21, 9.64, 2.52], "O60": [10.06, 2.67, 6.72], "O67": [8.85, 9.64, 4.14], "Si73": [9.59, 9.82, 8.51], "Si80": [1.06, 0.14, 1.98], "Si83": [11.06, 9.76, -0.05], "Si84": [10.28, 2.25, 5.21], "Si86": [9.04, 8.06, 4.18], "Zr90": [2.29, 9.87, 5.97], "Zr93": [0.49, 8.22, 3.51], "Zr98": [10.91, 3.68, 8.22], "Zr100": [1.17, 3.0, 3.31], "Zr104": [4.05, 1.18, 3.31], "B108": [11.77, 0.07, 4.65]}}]}